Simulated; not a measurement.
{"formula": "Ca2GaBiP", "space_group": "P2_1/m", "property": "Bader charges", "method": {"name": "r²SCAN+rVV10, with Bader's analysis of the density", "program": "our DFT code", "known_error": "In our tests on over 100 crystals, our DFT code's and VASP's mean charges of an element differed by 0.01 e in the median, and by about 0.3 e at most, in perchlorates, where our DFT code's match a calculation with all the electrons."}, "notes": ["A Bader charge is not an oxidation state: in a salt it's usually smaller, and in an alloy it also counts how the atoms share the space.", "Our own script averages the atoms' charges, and gives any maximum of the density on a bond between two like atoms of a non-metal or metalloid to those atoms.", "Electrons between the atoms, as in an electride, count as an atom's unless the density has a maximum there.", "The values leave out spin–orbit coupling."], "structure": {"cell": {"a": 7.182, "b": 4.273, "c": 9.347, "beta": 106.95}, "sites": [["Ca", "2e", 0.2181, 0.25, 0.4797], ["Ca", "2e", 0.2303, 0.25, 0.8859], ["Ga", "2e", 0.4955, 0.25, 0.2912], ["Bi", "2e", 0.7379, 0.25, 0.8299], ["P", "2e", 0.8238, 0.25, 0.3201]], "relaxed_in": "r²SCAN+rVV10", "starting_structure": "a calculated one from the Alexandria database"}, "values": {"mean_charges_e": {"Ca": 1.42, "Ga": -0.13, "Bi": -1.02, "P": -1.68}, "mean_basin_volumes_Å3": {"Ca": 15.4, "Ga": 24.4, "Bi": 47.5, "P": 34.5}}, "ground_state": {"method": "r²SCAN+rVV10", "program": "our DFT code", "energy_above_hull_meV_per_atom": 110, "magnetic_order": "none"}, "run_times": {"this_property": ["Our DFT code, r²SCAN+rVV10 single point with Bader charges (10 atoms, 320 k-points): 17 s on 16 vCPUs (Intel Xeon)."]}}